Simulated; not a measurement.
{"formula": "Sr16Mn8O29", "space_group": "P1", "property": "electric field gradients and quadrupole couplings", "method": {"name": "r²SCAN+U (U = 1.7 eV on Mn)", "program": "dft", "known_error": "In our tests on 74 crystals, none a known magnet or with a U, 83 quadrupole couplings lay typically 10% from the measured ones, but small ones can be far off, and in four salts with nearly degenerate d orbitals Fe's Mössbauer splittings were mostly 1.6 to 3 times too large."}, "notes": ["The gradients are for atoms at rest. Vzz is the tensor's principal value of largest size. A coupling is the size of eQVzz/h, for the isotope's tabulated quadrupole moment Q (Stone, IAEA, INDC(NDS)-0833, 2021). A site's number counts its element's sites in the structure's order.", "The gradients are those of the magnetic state, whose order, uneven filling of the orbitals or slight distortion can give a site a gradient or an asymmetry that the structure's symmetry forbids. Where it makes a site's atoms differ, the largest is given. An NQR line leaves out the hyperfine field of that order, which would split it.", "The remaining notes are on the crystal's structure and ground state.", "In our tests on oxides, the gap in r²SCAN with a U missed measured ones by 0.5 eV on average, and was about as often too wide as too narrow.", "r²SCAN+U can choose the wrong magnetic order, or give one to a crystal that really has none."], "caution": "Some of these results are doubtful; see the notes after them.", "values": {"sites": {"Sr1": {"Vzz_1e21_V_per_m2": 3.27, "asymmetry": 0.7, "isotope": "87Sr", "quadrupole_coupling_size_MHz": 24.1, "highest_NQR_line_MHz": 3.85}, "Sr2": {"Vzz_1e21_V_per_m2": -2.99, "asymmetry": 0.7, "isotope": "87Sr", "quadrupole_coupling_size_MHz": 22.0, "highest_NQR_line_MHz": 3.52}, "Sr3": {"Vzz_1e21_V_per_m2": 3.11, "asymmetry": 0.61, "isotope": "87Sr", "quadrupole_coupling_size_MHz": 22.9, "highest_NQR_line_MHz": 3.7}, "Sr4": {"Vzz_1e21_V_per_m2": 4.4, "asymmetry": 0.62, "isotope": "87Sr", "quadrupole_coupling_size_MHz": 32.4, "highest_NQR_line_MHz": 5.24}, "Sr5": {"Vzz_1e21_V_per_m2": 3.99, "asymmetry": 0.47, "isotope": "87Sr", "quadrupole_coupling_size_MHz": 29.4, "highest_NQR_line_MHz": 4.81}, "Sr6": {"Vzz_1e21_V_per_m2": -3.6, "asymmetry": 0.09, "isotope": "87Sr", "quadrupole_coupling_size_MHz": 26.5, "highest_NQR_line_MHz": 4.42}, "Sr7": {"Vzz_1e21_V_per_m2": 2.26, "asymmetry": 0.98, "isotope": "87Sr", "quadrupole_coupling_size_MHz": 16.6, "highest_NQR_line_MHz": 2.55}, "Sr8": {"Vzz_1e21_V_per_m2": 3.8, "asymmetry": 0.84, "isotope": "87Sr", "quadrupole_coupling_size_MHz": 28.0, "highest_NQR_line_MHz": 4.39}, "Sr9": {"Vzz_1e21_V_per_m2": -2.2, "asymmetry": 0.8, "isotope": "87Sr", "quadrupole_coupling_size_MHz": 16.2, "highest_NQR_line_MHz": 2.56}, "Sr10": {"Vzz_1e21_V_per_m2": -3.22, "asymmetry": 0.73, "isotope": "87Sr", "quadrupole_coupling_size_MHz": 23.7, "highest_NQR_line_MHz": 3.78}, "Sr11": {"Vzz_1e21_V_per_m2": 4.37, "asymmetry": 0.5, "isotope": "87Sr", "quadrupole_coupling_size_MHz": 32.3, "highest_NQR_line_MHz": 5.27}, "Sr12": {"Vzz_1e21_V_per_m2": -2.65, "asymmetry": 0.1, "isotope": "87Sr", "quadrupole_coupling_size_MHz": 19.6, "highest_NQR_line_MHz": 3.26}, "Sr13": {"Vzz_1e21_V_per_m2": -3.2, "asymmetry": 0.99, "isotope": "87Sr", "quadrupole_coupling_size_MHz": 23.6, "highest_NQR_line_MHz": 3.6}, "Sr14": {"Vzz_1e21_V_per_m2": 4.61, "asymmetry": 0.31, "isotope": "87Sr", "quadrupole_coupling_size_MHz": 34.0, "highest_NQR_line_MHz": 5.62}, "Sr15": {"Vzz_1e21_V_per_m2": -2.54, "asymmetry": 0.9, "isotope": "87Sr", "quadrupole_coupling_size_MHz": 18.7, "highest_NQR_line_MHz": 2.9}, "Sr16": {"Vzz_1e21_V_per_m2": 2.5, "asymmetry": 0.28, "isotope": "87Sr", "quadrupole_coupling_size_MHz": 18.4, "highest_NQR_line_MHz": 3.05}, "Mn1": {"Vzz_1e21_V_per_m2": 2.5, "asymmetry": 0.33, "Vzz_axis": "towards a neighbouring O", "isotope": "55Mn", "quadrupole_coupling_size_MHz": 19.9, "highest_NQR_line_MHz": 5.86}, "Mn2": {"Vzz_1e21_V_per_m2": -3.24, "asymmetry": 1.0, "isotope": "55Mn", "quadrupole_coupling_size_MHz": 25.9, "highest_NQR_line_MHz": 6.85}, "Mn3": {"Vzz_1e21_V_per_m2": 2.68, "asymmetry": 0.95, "Vzz_axis": "towards a neighbouring O", "isotope": "55Mn", "quadrupole_coupling_size_MHz": 21.4, "highest_NQR_line_MHz": 5.71}, "Mn4": {"Vzz_1e21_V_per_m2": 3.18, "asymmetry": 0.36, "Vzz_axis": "towards a neighbouring O", "isotope": "55Mn", "quadrupole_coupling_size_MHz": 25.4, "highest_NQR_line_MHz": 7.43}, "Mn5": {"Vzz_1e21_V_per_m2": -1.4, "asymmetry": 0.68, "Vzz_axis": "towards a neighbouring O", "isotope": "55Mn", "quadrupole_coupling_size_MHz": 11.2, "highest_NQR_line_MHz": 3.11}, "Mn6": {"Vzz_1e21_V_per_m2": 3.3, "asymmetry": 0.51, "Vzz_axis": "towards a neighbouring O", "isotope": "55Mn", "quadrupole_coupling_size_MHz": 26.4, "highest_NQR_line_MHz": 7.56}, "Mn7": {"Vzz_1e21_V_per_m2": -1.25, "asymmetry": 0.36, "Vzz_axis": "towards a neighbouring O", "isotope": "55Mn", "quadrupole_coupling_size_MHz": 9.98, "highest_NQR_line_MHz": 2.92}, "Mn8": {"Vzz_1e21_V_per_m2": 2.15, "asymmetry": 0.45, "Vzz_axis": "towards a neighbouring O", "isotope": "55Mn", "quadrupole_coupling_size_MHz": 17.2, "highest_NQR_line_MHz": 4.97}, "O1": {"Vzz_1e21_V_per_m2": 9.83, "asymmetry": 0.36, "isotope": "17O", "quadrupole_coupling_size_MHz": 6.09, "highest_NQR_line_MHz": 1.78}, "O2": {"Vzz_1e21_V_per_m2": 7.61, "asymmetry": 0.54, "isotope": "17O", "quadrupole_coupling_size_MHz": 4.71, "highest_NQR_line_MHz": 1.34}, "O3": {"Vzz_1e21_V_per_m2": 8.12, "asymmetry": 0.3, "isotope": "17O", "quadrupole_coupling_size_MHz": 5.02, "highest_NQR_line_MHz": 1.48}, "O4": {"Vzz_1e21_V_per_m2": 4.63, "asymmetry": 0.56, "isotope": "17O", "quadrupole_coupling_size_MHz": 2.87, "highest_NQR_line_MHz": 0.816}, "O5": {"Vzz_1e21_V_per_m2": 4.67, "asymmetry": 0.44, "isotope": "17O", "quadrupole_coupling_size_MHz": 2.89, "highest_NQR_line_MHz": 0.837}, "O6": {"Vzz_1e21_V_per_m2": 6.47, "asymmetry": 0.02, "isotope": "17O", "quadrupole_coupling_size_MHz": 4.0, "highest_NQR_line_MHz": 1.2}, "O7": {"Vzz_1e21_V_per_m2": 4.36, "asymmetry": 0.63, "isotope": "17O", "quadrupole_coupling_size_MHz": 2.7, "highest_NQR_line_MHz": 0.759}, "O8": {"Vzz_1e21_V_per_m2": 8.08, "asymmetry": 0.25, "isotope": "17O", "quadrupole_coupling_size_MHz": 5.0, "highest_NQR_line_MHz": 1.48}, "O9": {"Vzz_1e21_V_per_m2": 10.1, "asymmetry": 0.1, "isotope": "17O", "quadrupole_coupling_size_MHz": 6.25, "highest_NQR_line_MHz": 1.87}, "O10": {"Vzz_1e21_V_per_m2": 11.5, "asymmetry": 0.07, "isotope": "17O", "quadrupole_coupling_size_MHz": 7.1, "highest_NQR_line_MHz": 2.13}, "O11": {"Vzz_1e21_V_per_m2": 7.8, "asymmetry": 0.43, "isotope": "17O", "quadrupole_coupling_size_MHz": 4.83, "highest_NQR_line_MHz": 1.4}, "O12": {"Vzz_1e21_V_per_m2": 4.41, "asymmetry": 0.49, "isotope": "17O", "quadrupole_coupling_size_MHz": 2.73, "highest_NQR_line_MHz": 0.785}, "O13": {"Vzz_1e21_V_per_m2": 6.59, "asymmetry": 0.05, "isotope": "17O", "quadrupole_coupling_size_MHz": 4.08, "highest_NQR_line_MHz": 1.22}, "O14": {"Vzz_1e21_V_per_m2": 4.71, "asymmetry": 0.57, "isotope": "17O", "quadrupole_coupling_size_MHz": 2.92, "highest_NQR_line_MHz": 0.829}, "O15": {"Vzz_1e21_V_per_m2": 4.61, "asymmetry": 0.56, "isotope": "17O", "quadrupole_coupling_size_MHz": 2.86, "highest_NQR_line_MHz": 0.812}, "O16": {"Vzz_1e21_V_per_m2": 9.83, "asymmetry": 0.4, "isotope": "17O", "quadrupole_coupling_size_MHz": 6.08, "highest_NQR_line_MHz": 1.77}, "O17": {"Vzz_1e21_V_per_m2": 10.2, "asymmetry": 0.11, "isotope": "17O", "quadrupole_coupling_size_MHz": 6.34, "highest_NQR_line_MHz": 1.9}, "O18": {"Vzz_1e21_V_per_m2": 6.77, "asymmetry": 0.83, "isotope": "17O", "quadrupole_coupling_size_MHz": 4.19, "highest_NQR_line_MHz": 1.14}, "O19": {"Vzz_1e21_V_per_m2": 6.76, "asymmetry": 0.02, "isotope": "17O", "quadrupole_coupling_size_MHz": 4.18, "highest_NQR_line_MHz": 1.25}, "O20": {"Vzz_1e21_V_per_m2": 4.6, "asymmetry": 0.57, "isotope": "17O", "quadrupole_coupling_size_MHz": 2.85, "highest_NQR_line_MHz": 0.809}, "O21": {"Vzz_1e21_V_per_m2": 4.92, "asymmetry": 0.48, "isotope": "17O", "quadrupole_coupling_size_MHz": 3.05, "highest_NQR_line_MHz": 0.878}, "O22": {"Vzz_1e21_V_per_m2": 4.67, "asymmetry": 0.51, "isotope": "17O", "quadrupole_coupling_size_MHz": 2.89, "highest_NQR_line_MHz": 0.828}, "O23": {"Vzz_1e21_V_per_m2": 8.76, "asymmetry": 0.63, "isotope": "17O", "quadrupole_coupling_size_MHz": 5.42, "highest_NQR_line_MHz": 1.52}, "O24": {"Vzz_1e21_V_per_m2": 7.82, "asymmetry": 0.46, "isotope": "17O", "quadrupole_coupling_size_MHz": 4.84, "highest_NQR_line_MHz": 1.4}, "O25": {"Vzz_1e21_V_per_m2": 7.52, "asymmetry": 0.48, "isotope": "17O", "quadrupole_coupling_size_MHz": 4.66, "highest_NQR_line_MHz": 1.34}, "O26": {"Vzz_1e21_V_per_m2": 4.82, "asymmetry": 0.55, "isotope": "17O", "quadrupole_coupling_size_MHz": 2.99, "highest_NQR_line_MHz": 0.851}, "O27": {"Vzz_1e21_V_per_m2": 4.68, "asymmetry": 0.6, "isotope": "17O", "quadrupole_coupling_size_MHz": 2.9, "highest_NQR_line_MHz": 0.82}, "O28": {"Vzz_1e21_V_per_m2": 4.48, "asymmetry": 0.55, "isotope": "17O", "quadrupole_coupling_size_MHz": 2.78, "highest_NQR_line_MHz": 0.791}, "O29": {"Vzz_1e21_V_per_m2": 6.67, "asymmetry": 0.0, "isotope": "17O", "quadrupole_coupling_size_MHz": 4.13, "highest_NQR_line_MHz": 1.24}}}, "structure": {"cell": {"a": 6.829, "b": 10.244, "c": 10.803, "alpha": 90.12, "beta": 90.06, "gamma": 104.39}, "sites": [["Sr", "1a", 0, 0, 0], ["Sr", "1a", 0.0031, 0.9868, 0.5052], ["Sr", "1a", 0.1775, 0.5864, 0.2625], ["Sr", "1a", 0.1966, 0.6032, 0.765], ["Sr", "1a", 0.2336, 0.231, 0.2506], ["Sr", "1a", 0.2566, 0.2436, 0.7556], ["Sr", "1a", 0.4243, 0.8469, 0.5083], ["Sr", "1a", 0.4464, 0.8504, 0.0034], ["Sr", "1a", 0.4817, 0.493, 0.512], ["Sr", "1a", 0.5067, 0.491, 0.01], ["Sr", "1a", 0.6766, 0.0841, 0.2491], ["Sr", "1a", 0.6817, 0.1011, 0.7543], ["Sr", "1a", 0.7359, 0.7343, 0.2607], ["Sr", "1a", 0.754, 0.7502, 0.764], ["Sr", "1a", 0.9284, 0.3508, 0.0065], ["Sr", "1a", 0.9446, 0.3374, 0.5082], ["Mn", "1a", 0.2128, 0.9153, 0.253], ["Mn", "1a", 0.2171, 0.921, 0.7595], ["Mn", "1a", 0.463, 0.1677, 0.006], ["Mn", "1a", 0.4708, 0.1692, 0.5055], ["Mn", "1a", 0.7111, 0.4151, 0.2613], ["Mn", "1a", 0.7202, 0.4201, 0.755], ["Mn", "1a", 0.9581, 0.665, 0.5085], ["Mn", "1a", 0.9725, 0.6725, 0.0078], ["O", "1a", 0.081, 0.7852, 0.6406], ["O", "1a", 0.083, 0.7872, 0.3686], ["O", "1a", 0.105, 0.8057, 0.8946], ["O", "1a", 0.1811, 0.5826, 0.5182], ["O", "1a", 0.2142, 0.6006, 0.018], ["O", "1a", 0.2276, 0.2493, 0.0065], ["O", "1a", 0.2474, 0.2538, 0.4965], ["O", "1a", 0.3286, 0.0307, 0.1207], ["O", "1a", 0.3331, 0.036, 0.6332], ["O", "1a", 0.3464, 0.0525, 0.8748], ["O", "1a", 0.355, 0.0552, 0.3773], ["O", "1a", 0.4355, 0.8269, 0.2478], ["O", "1a", 0.4525, 0.8436, 0.7581], ["O", "1a", 0.471, 0.4831, 0.2682], ["O", "1a", 0.4962, 0.5072, 0.7495], ["O", "1a", 0.5781, 0.284, 0.142], ["O", "1a", 0.5889, 0.2944, 0.8905], ["O", "1a", 0.6056, 0.3056, 0.6195], ["O", "1a", 0.6988, 0.0931, 0.0047], ["O", "1a", 0.7109, 0.096, 0.4976], ["O", "1a", 0.721, 0.7375, 0.5163], ["O", "1a", 0.748, 0.7572, 0.0163], ["O", "1a", 0.8163, 0.5204, 0.4042], ["O", "1a", 0.8502, 0.549, 0.8674], ["O", "1a", 0.8532, 0.5554, 0.1361], ["O", "1a", 0.9321, 0.3286, 0.2658], ["O", "1a", 0.9616, 0.3494, 0.7485], ["O", "1a", 0.9705, 0.9831, 0.2447], ["O", "1a", 0.9809, -0.0006, 0.7562]], "relaxed_in": "r²SCAN+U (U = 1.7 eV on Mn)", "starting_structure": "a calculated one from the Materials Project"}, "ground_state": {"method": "r²SCAN+U", "program": "dft", "energy_above_hull_meV_per_atom": 0, "magnetic_order": "ferrimagnetic"}, "notes_on_the_results": {"notes": ["By Löwdin's projections, Mn2's d orbitals hold 4.99 electrons, and dxy + dx²−y² − (dxz + dyz)/2 − dz² is −0.04, with z along the axis of Vzz; Mn4's d orbitals hold 5.10 electrons, and dxy + dx²−y² − (dxz + dyz)/2 − dz² is −0.28, with z along the axis of Vzz; Mn6's d orbitals hold 5.10 electrons, and dxy + dx²−y² − (dxz + dyz)/2 − dz² is −0.27, with z along the axis of Vzz. These counts move charge from anions to cations, so they compare only between sites with like neighbours, and to about 0.03 electron. A positive imbalance makes Vzz more positive, but uneven p orbitals, which aren't counted, often outweigh it.", "Where the asymmetry is near 1, Vzz's sign and axis say little.", "The remaining notes are on the crystal's structure and ground state.", "Its opposed Mn moments are equal, as in an antiferromagnet, and it counts as ferrimagnetic only because no symmetry relates their sites.", "The electrons with a U may settle in several states, and this is the lowest that a search found in this cell."]}, "run_times": {"this_property": ["r²SCAN+U single point with electric field gradients (53 atoms, 64 k-points, spin-polarised): 6.4 min on 16 vCPUs (Intel Xeon).", "r²SCAN+U single point (53 atoms, 64 k-points, spin-polarised): 9.8 min on 16 vCPUs (AMD EPYC).", "Together these used 4.3 vCPU-hours."]}}